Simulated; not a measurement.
{"material": "A free film of antipolar orthorhombic (Pbca) HfO2 with (100) faces, 6 layers of cations thick, at +1.5% biaxial strain, bare", "series": ["A free film of antipolar orthorhombic (Pbca) HfO2 with (100) faces, 6 layers of cations thick, bare. What changes is the strain.", "A free film of HfO2 with faces that come from the fluorite cube's {100}, 6 layers of cations thick, at +1.5% biaxial strain, bare. What changes is the phase and its face.", "A free film of a compound in the phase antipolar orthorhombic (Pbca) with (100) faces, 6 layers of cations thick, at +1.5% biaxial strain, bare. What changes is the compound."], "method": "Plane-wave PAW DFT in VASP 6.6.1, with static nuclei and a 600 eV cutoff, on a neutral periodic film of Hf12O24 with 14 Å of vacuum and a dipole correction. It was cut from the crystal's r²SCAN+rVV10 structure (indexed on a cell of 9.976, 5.215 and 5.042 Å at 90.0°, 90.0° and 90.0°), with a face of 5.117 × 5.294 Å at 90.0°. Energies are on a 2×2 k-mesh that is shifted off Γ. Levels are on a 2×2 one with Γ, which can miss a band's edge, and so are HSE06's energies, as differences from r²SCAN+rVV10's. One-shot HSE06 is HSE06's energy and levels on r²SCAN+rVV10's orbitals, without self-consistency. There is no vibrational energy, substrate or electrode. The learned potential PET-MAD, with an electrostatic term of ours, relaxed 425 arrangements of a face on 2 cuts of the crystal, with the inside held, and then 48 whole films. It also relaxed 42 starts made from the forms that like films take at another thickness or strain, in a smaller cell or in a like compound. With steps from PET-MAD, r²SCAN+rVV10 relaxed 5 structures, and this is the lowest that keeps the phase. The others ended +0.15, -0.39, -0.47 and -0.79 eV from it. No larger cell was searched, and no other phase unless this film or a like one fell into it. Every atom was free, with no symmetry. The other functionals' values are single points on that structure and on its crystal's. By our own marks, a film keeps its phase if at most a twentieth of its middle layers' bonds break, as few are new, and as vectors they lie within 0.35 Å of the crystal's on average. A bond that moves by over 1.2 Å counts as broken.", "known_errors": ["r²SCAN+rVV10's bare surface energies, as means over Wulff shapes, against 17 measured on oxides, nearly all by calorimetry on powders: 28% off on average (our mark is 25%), and 7 are too large in size; the changes between them are 79% off (mark 50%), and 37 of 49 go the right way. This missed our marks. The measurements disagree too: monoclinic ZrO2 has 3.45 J/m² by its heat of solution (Radha et al., 2009), and 1.93 by that of adsorbing water (Drazin and Castro, 2015).", "r²SCAN+rVV10's shifts of the outer atoms, against 18 from diffraction on TiO2, Al2O3, MgO and ZnO: 64% off on average (our mark is 40%), and 12 are too large in size; 16 of 18 have the right sign. This missed our marks.", "The crystals' ionisation energies in HSE06, one-shot or self-consistent, against 9 from photoemission on oxides and GaN: 7% off on average (our mark is 10%), and 3 are too large in size; the changes between them are 71% off (mark 50%), and 24 of 27 go the right way. This missed our marks.", "A search with twice the effort, from another seed, found a lower form, by over 0.02 J/m², in 0 of 40 bare films that keep their phase. The largest gain was 0.00 J/m², or 0% of their mean surface energy.", "The records give the forms so found, but a film with no such start may have missed as much.", "In PBEsol, Quantum ESPRESSO's energies for each area differ from VASP's by 1.1% on average, in 82 of our bare films.", "On average over the 348 of our bare HfO2 films that had both, one-shot HSE06 differs from self-consistent HSE06 by 0.3% in the energy for each area, +0.05 eV (+0.6%) in the ionisation energy and +0.13 eV (+2.5%) in the gap.", "Another code, our DFT code, with its own PAW files, puts the polar, antipolar and tetragonal crystals' r²SCAN+rVV10 energies over the monoclinic's within 2.1 meV per cation of VASP's, and within 3.5%."], "doubts": ["Some of these results are doubtful; see the notes after them."], "thickness_at_the_crystal's_density_nm": 1.48, "r²SCAN+rVV10_phase": "Of the 40 bonds that its middle has as cut, it has broken 0, and it has made 0 new. As vectors they lie 0.03 Å from the crystal's. The coordination there is 6.9. So it keeps its phase. It is only metastable, as another film that was found lies 0.79 eV a cell (66 meV per cation) lower in r²SCAN+rVV10, at the same lattice. Of the 40 bonds that that one's middle has as cut, it has broken 14, and it has made 4 new. As vectors they lie 1.01 Å from the crystal's. The coordination there is 6.6. So it has left its phase, as it was cut. Of the compound's crystals that we calculated, each turned and strained to fit, the nearest to its middle is monoclinic (P2₁/c), with the atoms a root-mean-square 0.14 Å off, and the next is non-polar orthorhombic (Pbcn), at 0.35 Å.", "energies": {"about": "The film's energy over that of its crystal under the same strain, for the area of its two faces, so it's their mean.", "surface_energy_J_per_m2": {"r²SCAN+rVV10": 2.268, "r²SCAN": 2.015, "PBEsol": 1.853, "LDA": 2.061, "one-shot HSE06": 1.859, "HSE06": 1.853, "spread_as_percent_of_the_main_value": 18}, "the_compound's_usual_phase": "monoclinic (P2₁/c)", "the_film's_energy_over_that_phase's_crystal_meV_per_cation": {"r²SCAN+rVV10": 684.0, "r²SCAN": 627.0, "PBEsol": 583.5, "LDA": 649.3, "one-shot HSE06": 601.5, "HSE06": 600.8}, "its_own_crystal's_part_of_that_meV_per_cation": {"r²SCAN+rVV10": 44.8, "r²SCAN": 59.3, "PBEsol": 61.5, "LDA": 68.6, "one-shot HSE06": 77.6, "HSE06": 78.7}}, "r²SCAN+rVV10_stress": {"about": "The film's stress beyond its crystal's, as the mean of its two faces. It's positive where a face would shrink, and x is along the cell's first axis.", "surface_stress_N_per_m": {"xx": -2.77, "yy": 0.04, "xy": 0.0}, "the_crystal's_own_GPa": {"xx": 6.47, "yy": 6.93, "xy": 0.0}}, "levels_eV": {"the_top's_vacuum_over_the_bottom's": {"r²SCAN+rVV10": 0.0, "r²SCAN": 0.0, "PBEsol": 0.0, "LDA": 0.0, "HSE06": 0.0}, "about_the_edges": "Against the vacuum beside each face. The film's own edges are its last filled and first empty levels, wherever in the film they lie. The crystal's edges are those of the bulk, placed by the mean potential at the middle layers' cations, so they leave out surface states and confinement.", "the_film's_own_edges": {"r²SCAN+rVV10": {"top": {"ionisation_energy": 7.44, "electron_affinity": 3.23}, "bottom": {"ionisation_energy": 7.44, "electron_affinity": 3.23}, "gap": 4.21}, "one-shot HSE06": {"top": {"ionisation_energy": 8.18, "electron_affinity": 2.79}, "bottom": {"ionisation_energy": 8.19, "electron_affinity": 2.79}, "gap": 5.39}, "HSE06": {"top": {"ionisation_energy": 8.16, "electron_affinity": 2.88}, "bottom": {"ionisation_energy": 8.16, "electron_affinity": 2.88}, "gap": 5.28}}, "the_crystal's_edges": {"r²SCAN+rVV10": {"top": {"ionisation_energy": 8.07, "electron_affinity": 3.18}, "bottom": {"ionisation_energy": 8.07, "electron_affinity": 3.18}, "gap": 4.89}, "one-shot HSE06": {"top": {"ionisation_energy": 8.83, "electron_affinity": 2.66}, "bottom": {"ionisation_energy": 8.83, "electron_affinity": 2.67}, "gap": 6.17}, "HSE06": {"top": {"ionisation_energy": 8.83, "electron_affinity": 2.77}, "bottom": {"ionisation_energy": 8.83, "electron_affinity": 2.78}, "gap": 6.06}}}, "r²SCAN+rVV10_structure": {"about": "Coordinations are Hoppe's effective ones, with their weighted bond lengths. An anion's charge is Bader's, with its hydrogens'. A face's anions are those down to 1.2 Å under its outer layer of cations.", "space_group_within_0.05_A": "P2_1/c", "its_cut_leaves_two_like_faces": true, "the_crystal": {"coordination": 6.8, "bond_A": 2.144, "bader_charge_e": 2.66, "anions": ["8 O on 3 cations at 2.11 Å, -1.32 e", "8 O on 4 cations at 2.18 Å, -1.34 e"]}, "layers_of_cations_from_the_top": {"coordination": [5.3, 6.8, 6.9, 6.9, 6.8, 5.3], "bond_A": [2.075, 2.14, 2.146, 2.146, 2.14, 2.075], "bader_charge_e": [2.57, 2.65, 2.66, 2.66, 2.65, 2.57]}, "spacings_between_them_A": [2.204, 2.671, 2.254, 2.671, 2.204], "their_changes_from_the_crystal's_percent": [-2.5, 0.2, -0.2, 0.2, -2.5], "each_face's_anions_and_any_foreign_ones_inside": {"top": ["2 O on 2 cations at 1.97 Å, -1.22 e", "2 O on 4 cations at 2.23 Å, -1.37 e"], "bottom": ["2 O on 2 cations at 1.97 Å, -1.22 e", "2 O on 4 cations at 2.23 Å, -1.37 e"]}, "cell_A": [[5.117, 0.0, 0.0], [0.0, 5.294, 0.0], [0.0, 0.0, 28.0]], "fractional_positions": {"O": "0.5853 0.3382 0.7499; 0.0853 0.1634 0.7499; 0.5074 0.7721 0.6866; 0.0074 0.7294 0.6866; 0.4940 0.2465 0.6638; 0.9941 0.2551 0.6638; 0.8744 0.8740 0.6023; 0.3744 0.6276 0.6023; 0.3694 0.1240 0.5733; 0.8693 0.3774 0.5733; 0.0029 0.7638 0.5087; 0.5029 0.7376 0.5087; 0.9998 0.2376 0.4914; 0.4998 0.2638 0.4914; 0.1334 0.6239 0.4267; 0.6334 0.8774 0.4267; 0.6283 0.3738 0.3978; 0.1284 0.1274 0.3977; 0.0088 0.7464 0.3362; 0.5088 0.7549 0.3362; 0.9955 0.2720 0.3134; 0.4955 0.2293 0.3134; 0.9175 0.8381 0.2501; 0.4176 0.6633 0.2501", "Hf": "0.7651 0.0691 0.7143; 0.2651 0.4325 0.7143; 0.2480 0.9544 0.6356; 0.7480 0.5471 0.6356; 0.2452 0.4611 0.5403; 0.7452 0.0403 0.5403; 0.2575 0.9611 0.4597; 0.7575 0.5403 0.4597; 0.2548 0.4543 0.3644; 0.7549 0.0470 0.3644; 0.2378 0.9324 0.2857; 0.7377 0.5689 0.2857"}}, "notes_on_the_results": {"doubts": ["Any faces with which it leaves its phase are passed over, so its faces needn't be those that it has at other thicknesses.", "No barrier towards the lower film was calculated, so this one may only rest on a shoulder on the way there."]}, "run_times": ["a crystal's r²SCAN+rVV10 relaxation in VASP, with steps from PET-MAD, 4 runs (12 to 24 atoms): 415 to 516 s each on 16 vCPUs (AMD EPYC, Intel Xeon).", "a search of the faces with the learned potential PET-MAD, 3 runs (36 atoms): 128 to 298 s each on 16 vCPUs (AMD EPYC).", "a film's r²SCAN+rVV10 relaxation in VASP, with steps from PET-MAD, 5 runs (36 atoms): 434 to 1,082 s each on 16 vCPUs (AMD EPYC, Intel Xeon).", "relaxations with the learned potential PET-MAD, 6 runs (36 atoms): 31 to 65 s each on 8 vCPUs (AMD EPYC, Intel Xeon).", "a film's single points in VASP, in r²SCAN+rVV10, r²SCAN, PBEsol and the LDA, with Bader's charges by critic2 (36 atoms): 504 s on 16 vCPUs (AMD EPYC).", "a film's one-shot HSE06 single point in VASP, after one in r²SCAN+rVV10 (36 atoms): 353 s on 16 vCPUs (AMD EPYC).", "a film's HSE06 single point in VASP, after one in r²SCAN+rVV10 (36 atoms): 1,065 s on 32 vCPUs (Intel Xeon).", "a crystal's single points in VASP, in r²SCAN+rVV10, r²SCAN, PBEsol and the LDA, with Bader's charges by critic2, 2 runs (24 atoms): 301 to 352 s each on 8 vCPUs (AMD EPYC).", "a crystal's one-shot HSE06 single point in VASP, after one in r²SCAN+rVV10, 3 runs (24 atoms): 127 to 238 s each on 16 vCPUs (AMD EPYC, Intel Xeon).", "a crystal's HSE06 single point in VASP, after one in r²SCAN+rVV10, 4 runs (12 to 24 atoms): 583 to 3,796 s each on 32 vCPUs (AMD EPYC).", "a crystal's single points in VASP, in r²SCAN+rVV10, r²SCAN, PBEsol and the LDA, with Bader's charges by critic2, 2 runs (12 to 24 atoms): 176 to 325 s each on 16 vCPUs (AMD EPYC).", "a crystal's one-shot HSE06 single point in VASP, after one in r²SCAN+rVV10 (12 atoms): 135 s on 8 vCPUs (AMD EPYC).", "a crystal's r²SCAN+rVV10 relaxation in VASP, with steps from PET-MAD, 6 runs (12 atoms): 264 to 519 s each on 8 vCPUs (AMD EPYC)."]}